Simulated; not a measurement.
{"formula": "HfCo4Sn", "space_group": "F-43m", "property": "magnetic ground state among collinear orders", "method": {"name": "r²SCAN", "program": "dft", "known_error": "On metals of V to Ni other than oxides and halides in our tests, it told rightly whether a magnet has a net moment or is an antiferromagnet in 82 of 96, made strong magnets' net moments 14% too large on average, and gave moments to 13 of 22 that have no magnetic order. Its competing phases and elements may have used any of our builds. Put on one zero, their energies agreed within 0.13 meV per atom in nine of ten, but about one magnetic run in fifty ended in another state."}, "notes": ["The moments are spins alone, and a site's is that within a sphere whose radius is about 0.4 of its atom's shortest bond.", "The values with spin–orbit coupling rest on a further run, with no atom moved and the spins started along c. All the others leave it out.", "Moments that are too large can reverse the polarisation's sign, as they do in iron.", "r²SCAN puts the magnetic metals Cr, Fe and Co too low in energy beside many of their compounds, so one that has been made can seem unstable, most of all where that element is among its competing phases.", "In our tests r²SCAN made most magnetic metals' net moments too large, a few by over half. A weak moment can be several times too large, and even a large one may not be real."], "caution": "Some of these results are doubtful; see the notes after them.", "values": {"magnetic_order": "ferromagnetic", "kind_of_order_is_decided_in_this_method": true, "net_moment_μB_per_formula_unit": 6.02, "magnetisation_T": 0.85, "site_moments_μB": {"Hf": -0.33, "Co": 1.72, "Sn": 0.05}, "spin_polarisation_at_fermi_level_percent": -97, "with_spin_orbit": {"sizes_of_spin_moments_μB": {"Hf": 0.32, "Co": 1.72}, "net_spin_moment_μB_per_formula_unit": 6.05}, "without_it_on_the_same_k_points": {"sizes_of_spin_moments_μB": {"Hf": 0.32, "Co": 1.72}, "net_spin_moment_μB_per_formula_unit": 6.05}, "list_of_orders": [{"order": "parallel spins", "energy_meV_per_magnetic_atom": 0}, {"order": "spins opposed in none of the Co–Co pairs at 2.41 Å and half at 2.47 Å", "energy_meV_per_magnetic_atom": 71}, {"order": "spins opposed in none of the Co–Co pairs at 2.41 Å and 2/3 at 2.47 Å", "energy_meV_per_magnetic_atom": 87}, {"order": "spins opposed in half of the Co–Co pairs at 2.41 Å and none at 2.47 Å", "energy_meV_per_magnetic_atom": 93}]}, "structure": {"cell": {"a": 6.909}, "sites": [["Hf", "4a", 0, 0, 0], ["Co", "16e", 0.6265, 0.6265, 0.6265], ["Sn", "4c", 0.25, 0.25, 0.25]], "relaxed_in": "r²SCAN", "starting_structure": "a calculated one from the Alexandria database"}, "ground_state": {"method": "r²SCAN", "program": "dft", "energy_above_hull_meV_per_atom": 105}, "notes_on_the_results": {"notes": ["By their coarse meshes of k-points, the list's energies can be several meV off.", "The polarisation is averaged over about 0.1 eV, and is negative since it favours the minority spin.", "The opposed moments on Hf are too small to count in the order's name, and over 0.5 μB they would make it ferrimagnetic.", "This is the lowest state found from nine collinear starts. The list's distances and energies, per Co, are from rougher runs with fewer k-points, on the structure relaxed from parallel spins. With the two compared states relaxed and with the full k-points, the best other state (spins opposed in half of the pairs at 2.41 Å and none at 2.47 Å) lies 58 meV per Co higher. The list leaves out further states, from +145 up.", "The best other state, which lay at +93 meV per Co in the rougher runs, has relaxed into a structure that differs from the ground state's by a strain of up to 3.2% and shifts of up to 0.09 Å. A start with parallel spins that is relaxed from there reaches no clearly lower form."]}}